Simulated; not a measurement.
{"formula": "Ca3CmTi4O12", "space_group": "Pm", "property": "orbital make-up of the electronic states", "method": {"name": "r²SCAN+U (U = 1.4 eV on Ti), with Löwdin's projections of the states", "program": "our DFT code", "known_error": "In our tests on eleven compounds of Cr to Ni, VASP's U, which acts on other orbitals than our DFT code's, gave the d states 1 to 9 points more of the valence edge, in one made the lowest empty state another band's, and moved the d states' centre up by up to 0.4 eV and the anion's p down by up to 0.6 in the five where those were compared, while another choice of orbitals often changes a share by 10 to 60% of itself."}, "notes": ["Our DFT code projects the states on free atoms' orbitals, made orthogonal by Löwdin's method, and our own script averages over energy, so counts and shares are approximate.", "A shell's centre is the mean energy of the middle 80% of its filled states, over all its element's atoms, and its marks are the means around their 10% and 90% points. Its count includes its share of the bonds, so a formally empty shell has one too.", "What a shell has below the lowest energy that is counted, as in the 2s bands of N, O and F, is left out, so its count can be short.", "Energies are from the Fermi level, and states are counted down to −12 eV. A shell may have gaps between its marks, so its centre is a mean and needn't be a level. Weight in a distant band can pull a mark far out, and the centre too.", "The U lowers the filled states of the shell that it acts on and raises the empty ones, so these figures depend on its size.", "In reality the 5f states of Cm are much changed by spin–orbit coupling and by correlation, which are left out, so their figures are only a rough guide.", "Densities of states are of both spins, and are converged to about 5%, except beside narrow peaks and in dips. Those at the Fermi level are averaged over about 0.1 eV, so beside a steep edge they take in its tail.", "The rest of the states lies in shells that aren't named, such as most elements' outer s, or in no orbital, as between the atoms. Most metals' empty p shells aren't projected on, so their neighbours' counts and shares take in part of that weight.", "The empty d shell of Ca is projected on for the shares, and not for the counts.", "The d shells of Ca and Cm are wide enough to take in part of the neighbours' states, so their weight in the filled states and at the Fermi level can be too high.", "The remaining notes are on the crystal's structure and ground state.", "Nearly all the compounds of Cm from which the hull is built are copies of like elements' compounds, so a missing competing phase is likelier than usual.", "r²SCAN+U can choose the wrong magnetic order, or give one to a crystal that really has none."], "caution": "The crystal's structure or ground state is in some doubt; see the notes after the results.", "values": {"filled_shells": {"Cm 6d": {"electrons_per_atom": 1.2, "centre_eV": -6.01, "lower_mark_eV": -7.3, "upper_mark_eV": -4.0}, "Cm 5f": {"electrons_per_atom": 7.1, "centre_eV": -3.44, "lower_mark_eV": -4.9, "upper_mark_eV": -2.9}, "Ti 3d": {"electrons_per_atom": 2.0, "centre_eV": -5.94, "lower_mark_eV": -7.2, "upper_mark_eV": -1.8}, "O 2p": {"electrons_per_atom": 5.0, "centre_eV": -5.37, "lower_mark_eV": -7.1, "upper_mark_eV": -3.8}}, "states_at_the_fermi_level_per_eV_per_atom": 0.15, "mean_states_per_eV_per_atom_in_ranges_from_the_fermi_level": {"−1.5 to 0 eV": 0.033, "−0.3 to 0 eV": 0.12, "0 to 0.3 eV": 0.22, "0 to 1.5 eV": 0.62}, "shares_at_the_fermi_level_percent": {"Ti 3d": 86, "O 2p": 8, "Cm 5f": 2, "Ca 3d": 1, "Cm 6d": 1, "the rest": 1}, "states_at_the_fermi_level_per_eV_per_atom_of_its_element": {"Ca 3d": 0.012, "Cm 6d": 0.016, "Cm 5f": 0.073, "Ti 3d": 0.64, "O 2p": 0.021}}, "structure": {"cell": {"a": 5.395, "b": 7.682, "c": 5.493, "beta": 90.15}, "sites": [["Ca", "1a", 0, 0, 0], ["Ca", "1a", 0.4831, 0, 0.5015], ["Ca", "1b", 0.5025, 0.5, 0.5909], ["Cm", "1b", 0.9814, 0.5, 0.0952], ["Ti", "2c", 0.4899, 0.2462, 0.0444], ["Ti", "2c", 0.9936, 0.2467, 0.547], ["O", "1a", 0.5712, 0, 0.0697], ["O", "1a", 0.9115, 0, 0.5645], ["O", "1b", 0.0729, 0.5, 0.5296], ["O", "1b", 0.4117, 0.5, 0.0225], ["O", "2c", 0.1977, 0.2111, 0.2514], ["O", "2c", 0.2857, 0.2069, 0.7542], ["O", "2c", 0.7026, 0.296, 0.3329], ["O", "2c", 0.7856, 0.2912, 0.8377]], "relaxed_in": "r²SCAN+U (U = 1.4 eV on Ti)", "starting_structure": "a guess, made by putting other elements into another crystal's structure, with its cell estimated from like compounds, by learned potentials and a fit to DFT's volumes"}, "ground_state": {"method": "r²SCAN+U", "program": "our DFT code", "energy_above_hull_meV_per_atom": 0, "magnetic_order": "ferromagnetic"}, "notes_on_the_results": {"notes": ["Within 1.5 eV of the Fermi level the density of states, per eV and atom and averaged over about 0.1 eV, is highest (1.10) at +1.25 eV. Unaveraged, it is under 0.002, as in a gap or a very light band, from about −2.68 to −0.63 eV.", "The remaining notes are on the crystal's structure and ground state.", "The electrons with a U may settle in several states, and this is the lowest that a search found in this cell.", "The ground state's Fermi level lies about 0.6 eV above a gap of about 2.1 eV, with 1 electron between them for every 20 atoms.", "The crystal comes out as a metal with its U, which suits insulators: a U favours moments, and an order of charges or orbitals that would open a gap can be missed."]}, "run_times": {"this_property": ["Our DFT code, r²SCAN+U single point with density of states, 2 runs (20 atoms, 245 k-points, 1,296-point k-mesh for the density of states, spin-polarised): 6.6 to 8.0 min each on 16 vCPUs (Intel Xeon).", "Of these, the runs added for the analysis of the shells (methods run: r²SCAN+U) used 2.1 vCPU-hours.", "Of these, the runs added for the analysis of the Fermi level (methods run: r²SCAN+U) used 1.8 vCPU-hours.", "A calculation may also rest on runs that weren't added for it."]}}